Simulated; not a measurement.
{"formula": "Y2IrSn2", "space_group": "C2/m", "property": "Bader charges", "method": {"name": "r²SCAN, with Bader's analysis of the density", "program": "our DFT code", "known_error": "In our tests on over 100 crystals, our DFT code's and VASP's mean charges of an element differed by 0.01 e in the median, and by about 0.3 e at most, in perchlorates, where our DFT code's match a calculation with all the electrons."}, "notes": ["Sites are numbered by element in the order of the structure's list, and are given only where an element's atoms differ by 0.05 e or more.", "A Bader charge is not an oxidation state: in a salt it's usually smaller, and in an alloy it also counts how the atoms share the space.", "Our own script averages the atoms' charges, and gives any maximum of the density on a bond between two like atoms of a non-metal or metalloid to those atoms.", "Electrons between the atoms, as in an electride, count as an atom's unless the density has a maximum there.", "The values leave out spin–orbit coupling."], "structure": {"cell": {"a": 10.922, "b": 4.481, "c": 10.962, "beta": 115.99}, "sites": [["Y", "4i", 0.0009, 0, 0.1704], ["Y", "4i", 0.1875, 0, 0.6291], ["Ir", "4i", 0.2765, 0, 0.1741], ["Sn", "4i", 0.3436, 0, 0.9523], ["Sn", "4i", 0.4712, 0, 0.6167]], "relaxed_in": "r²SCAN", "starting_structure": "a calculated one from the Open Quantum Materials Database"}, "values": {"mean_charges_e": {"Y": 1.66, "Ir": -1.92, "Sn": -0.7}, "charges_of_unlike_sites_e": {"Sn1": -0.19, "Sn2": -1.21}, "mean_basin_volumes_Å3": {"Y": 16.8, "Ir": 28.8, "Sn": 29.1}}, "ground_state": {"method": "r²SCAN", "program": "our DFT code", "energy_above_hull_meV_per_atom": 0, "magnetic_order": "none"}, "run_times": {"this_property": ["Our DFT code, r²SCAN single point with Bader charges (10 atoms, 450 k-points): 16 s on 16 vCPUs (AMD EPYC)."]}}